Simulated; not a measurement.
{"material": "Fm-3m YH₂(110) on Fd-3m TiW(110) [bcc (110)]", "family": "joints between two conductors", "design": {"substrate": "TiW", "film": "YH2", "fit": 1}, "method": "One abrupt interface between two stoichiometric slabs in vacuum, at 0 K, with the film strained to the substrate. Indices are on the axes of each space group's standard setting. Each crystal was relaxed beforehand in r²SCAN+rVV10 in VASP. The learned potential PET-MAD ranked its faces and endings, and with D3 chose the arrangement, and but for magnetic metals and some other magnets set the film's thinning and inner displacements and each slab's far face, which DFT holds as they are. r²SCAN+rVV10 in our DFT code (PAW, 480 eV, dipole correction) relaxed up to 6 Å on each side of the interface, and the same atoms of each slab alone, for up to three pairs of endings. The values are those of the pair with the highest work of separation less the cost of its two cuts, which is the potential's less what the bare slabs gain in DFT.", "check_against_measurements": {"summary": "The works were compared with published values for 30 pairs. The 6 pairs of solid elements, whose values rest on estimated surface energies, were 0.27 J/m² off (root mean square), but the 24 of a metal on a carbide, nitride or boride, mostly measured as liquid drops and then raised by 28% (the median by which the solid metals' calculated surface energies exceed their liquids' measured surface tensions), were 1.3 J/m² too high on average, and their differences hardly beat predicting none (1.15 against 1.26 J/m²). The work functions of 41 faces, nearly all of elements, were 0.31 eV off, and 0.11 eV too low on average. Works between other compounds, and the distance, are unchecked. About a fifth of the library was added after this comparison: most of its magnets, ordered alloys and semimetals, every crystal of over 24 atoms, and those with Pr, Nd or a noble gas.", "properties": {"work of separation": {"bar": "missed, with an error in a change of 1.18 J/m², against a bar of 0.45 and 1.44 for predicting no change", "least_change_taken_as_resolved": "1.45 J/m²"}, "contact potential": {"bar": "missed, with an error in a change of 0.41 eV, against a bar of 0.30 and 0.82 for predicting no change", "least_change_taken_as_resolved": "0.45 eV"}}}, "warnings": ["TiW is a small ordered cell, which stands for a crystal whose mixed atoms are usually disordered.", "Nothing tests how far the two crystals would react in time, or whether this interface could be grown. Other faces, endings or oxygen contents can give very different values."], "substrate": {"formula": "TiW", "space_group": "Fd-3m", "lattice_lengths_A": [6.341, 6.341, 6.341], "face": "(110)", "cells_in_the_ending": 1, "outer_planes_before_relaxing": "Ti₂W₂, Ti₂W₂ at 2.2 Å", "on_the_relaxed_bare_face": "each element's outermost atom lies at a depth of 0.0 Å for Ti and 0.2 Å for W", "bare_work_function_eV": 4.65}, "film": {"formula": "YH2", "space_group": "Fm-3m", "lattice_lengths_A": [5.192, 5.192, 5.192], "face": "(110)", "cells_in_the_ending": 1, "outer_planes_before_relaxing": "YH₂, YH₂ at 1.8 Å", "on_the_relaxed_bare_face": "each element's outermost atom lies at a depth of 0.0 Å for H and 0.3 Å for Y", "note": "The lattice lengths are the unstrained crystal's, and the bare levels the strained film's.", "bare_work_function_eV": 1.75}, "fit": "3 cells of YH₂(110) on 2 of TiW(110), with [1-1-2] along [001], in 56.9 Å² and 111 atoms; the film is strained by −0.3% and −0.3% in the plane and +0.2% along its normal", "values": {"work_of_separation_J_per_m2": 2.06, "shortest_distance_across_A": 2.06, "contact_potential_eV": -2.9}, "standard_errors": {}, "definitions": {"work_of_separation_J_per_m2": "The energy to part the interface into two relaxed slabs, with the film still strained.", "shortest_distance_across_A": "The shortest distance between an atom of the substrate and one of the film.", "contact_potential_eV": "The film's work function less the substrate's, on the bare faces that join."}, "search": ["the learned potential PET-MAD, with D3's dispersion, relaxed 32 placings, and has a work of separation of 2.31 J/m² for this one", "TiW ends, before relaxing and in one cell of its face, in Ti₂W₂, Ti₂W₂ at 2.2 Å", "YH₂ ends, before relaxing and in one cell of its face, in YH₂, YH₂ at 1.8 Å", "TiW's indices are on its ordered cell's axes, and its (110) is the (110) face of its parent bcc"], "other_endings": [], "bonding": "shortest distance across 2.06 Å (H–Ti, the film's atom first); contacts within 1.17 times their covalent radii and 0.7 Å of both atoms' shortest: H–Ti 7.0 per nm² at 2.06–2.12 Å, Y–W 7.0 per nm² at 3.01–3.06 Å", "structure": {"cell_A": [[0.0, 6.341, 0.0], [-8.968, 0.0, 0.0], [0.0, 0.0, 38.4]], "symbols": "Ti Ti W W Ti Ti W W Ti Ti W W Ti Ti W W Ti Ti W W Ti Ti W W Ti Ti W W Ti Ti W W Ti Ti W W Ti Ti W W Ti Ti W W Ti Ti W W Y H H Y H H Y H H Y H H Y H H Y H H Y H H Y H H Y H H Y H H Y H H Y H H Y H H Y H H Y H H Y H H Y H H Y H H Y H H Y H H Y H H", "substrate_atoms": 48, "positions_from_the_learned_potential_A": [[-4.48, 4.78, 6.76], [-2.24, 3.15, 6.75], [-2.24, 0.0, 6.94], [-4.48, 1.57, 6.94], [-2.24, 1.59, 9.04], [-4.48, 6.34, 9.04], [-4.49, 3.18, 9.0], [-2.24, 4.75, 9.0], [-4.48, 4.76, 11.26], [-2.24, 3.17, 11.26], [-2.24, 0.0, 11.26], [-4.48, 1.59, 11.26], [-2.24, 1.58, 13.5], [-4.48, 0.01, 13.5], [-4.48, 3.17, 13.48], [-2.23, 4.76, 13.48], [-4.47, 4.8, 15.69], [-2.23, 3.13, 15.69], [-2.23, 0.03, 15.74], [-4.48, 1.57, 15.75], [-2.26, 1.65, 18.18], [-4.43, 6.31, 18.16], [-4.47, 3.21, 17.76], [-2.23, 4.73, 17.75], [-8.97, 4.78, 6.76], [-6.72, 3.15, 6.75], [-6.72, 0.0, 6.94], [-0.0, 1.57, 6.94], [-6.73, 1.59, 9.04], [-0.0, 6.34, 9.04], [-0.0, 3.18, 9.0], [-6.73, 4.75, 9.0], [0.0, 4.76, 11.26], [-6.73, 3.17, 11.26], [-6.73, 0.0, 11.26], [0.0, 1.59, 11.26], [-6.73, 1.58, 13.51], [-8.96, 0.01, 13.51], [-8.96, 3.16, 13.49], [-6.72, 4.77, 13.49], [-8.95, 4.78, 15.71], [-6.73, 3.15, 15.71], [-6.72, 0.03, 15.78], [-8.95, 1.56, 15.78], [-6.75, 1.75, 18.23], [-8.93, 6.16, 18.26], [-0.02, 3.23, 17.82], [-6.67, 4.71, 17.81], [-3.3, 3.98, 31.33], [-4.09, 6.05, 31.64], [-2.51, 1.92, 31.65], [-3.3, 0.81, 29.73], [-1.07, 0.8, 29.67], [-2.55, 5.05, 29.67], [-3.31, 3.99, 27.83], [-4.05, 6.12, 27.84], [-2.57, 1.86, 27.84], [-3.31, 0.82, 26.0], [-1.07, 0.82, 26.0], [-2.56, 5.04, 26.0], [-3.31, 3.99, 24.18], [-4.04, 6.12, 24.12], [-2.58, 1.86, 24.12], [-3.31, 0.82, 22.21], [-1.09, 0.86, 22.32], [-2.6, 5.1, 22.32], [-3.29, 4.01, 20.46], [-4.21, 6.12, 20.22], [-2.42, 1.86, 20.23], [-6.29, 6.1, 31.33], [-7.07, 1.82, 31.64], [-5.5, 4.03, 31.65], [-6.29, 2.93, 29.73], [-4.06, 2.92, 29.67], [-5.54, 0.83, 29.67], [-6.3, 6.1, 27.83], [-7.03, 1.89, 27.84], [-5.56, 3.97, 27.84], [-6.3, 2.93, 26.0], [-4.06, 2.93, 26.0], [-5.55, 0.82, 26.0], [-6.29, 6.1, 24.19], [-7.04, 1.87, 24.18], [-5.54, 3.98, 24.14], [-6.27, 2.88, 22.31], [-4.0, 2.89, 22.31], [-5.53, 0.77, 22.31], [-6.4, 5.96, 20.58], [-6.95, 1.78, 20.29], [-5.36, 4.17, 20.96], [-0.31, 1.87, 31.33], [-1.1, 3.93, 31.64], [-8.49, 6.15, 31.65], [-0.31, 5.04, 29.73], [-7.05, 5.03, 29.67], [-8.53, 2.94, 29.67], [-0.32, 1.87, 27.83], [-1.06, 4.0, 27.84], [-8.55, 6.09, 27.84], [-0.32, 5.04, 26.0], [-7.05, 5.04, 26.0], [-8.54, 2.93, 26.0], [-0.32, 1.87, 24.19], [-1.08, 4.0, 24.15], [-8.54, 6.11, 24.19], [-0.34, 5.09, 22.32], [-7.11, 4.98, 22.42], [-8.47, 2.99, 22.42], [-0.22, 1.99, 20.59], [-1.25, 3.79, 20.99], [-8.66, 6.17, 20.31]], "relaxed_positions_A": [[-4.48, 4.78, 6.76], [-2.24, 3.15, 6.75], [-2.24, 0.0, 6.94], [-4.48, 1.57, 6.94], [-2.24, 1.59, 9.04], [-4.48, 6.34, 9.04], [-4.49, 3.18, 9.0], [-2.24, 4.75, 9.0], [-4.48, 4.76, 11.26], [-2.24, 3.17, 11.26], [-2.24, 0.0, 11.26], [-4.48, 1.59, 11.26], [-2.23, 1.58, 13.49], [-4.49, 0.01, 13.49], [-4.48, 3.17, 13.47], [-2.24, 4.76, 13.47], [-4.47, 4.81, 15.67], [-2.24, 3.12, 15.67], [-2.23, 0.02, 15.74], [-4.48, 1.57, 15.74], [-2.29, 1.68, 18.15], [-4.41, 6.26, 18.13], [-4.48, 3.26, 17.74], [-2.23, 4.67, 17.73], [-8.97, 4.78, 6.76], [-6.72, 3.15, 6.75], [-6.72, 0.0, 6.94], [-0.0, 1.57, 6.94], [-6.73, 1.59, 9.04], [-0.0, 6.34, 9.04], [-0.0, 3.18, 9.0], [-6.73, 4.75, 9.0], [0.0, 4.76, 11.26], [-6.73, 3.17, 11.26], [-6.73, 0.0, 11.26], [0.0, 1.59, 11.26], [-6.73, 1.57, 13.52], [-8.96, 0.02, 13.52], [-8.96, 3.17, 13.5], [-6.73, 4.77, 13.5], [-8.96, 4.77, 15.73], [-6.72, 3.16, 15.73], [-6.72, 0.02, 15.77], [-8.96, 1.57, 15.78], [-6.74, 1.77, 18.23], [-8.94, 6.16, 18.25], [-0.03, 3.22, 17.83], [-6.68, 4.71, 17.82], [-3.3, 3.98, 31.3], [-4.09, 6.04, 31.61], [-2.52, 1.92, 31.61], [-3.31, 0.81, 29.7], [-1.08, 0.8, 29.64], [-2.55, 5.05, 29.64], [-3.31, 3.98, 27.79], [-4.05, 6.12, 27.81], [-2.58, 1.86, 27.81], [-3.32, 0.81, 25.97], [-1.07, 0.81, 25.97], [-2.57, 5.04, 25.97], [-3.32, 3.98, 24.16], [-4.06, 6.1, 24.09], [-2.57, 1.87, 24.09], [-3.32, 0.81, 22.24], [-1.1, 0.86, 22.28], [-2.61, 5.09, 22.29], [-3.31, 3.99, 20.47], [-4.2, 6.12, 20.24], [-2.45, 1.84, 20.25], [-6.29, 6.09, 31.3], [-7.08, 1.82, 31.61], [-5.51, 4.03, 31.61], [-6.3, 2.92, 29.7], [-4.07, 2.91, 29.64], [-5.54, 0.82, 29.64], [-6.3, 6.1, 27.79], [-7.04, 1.89, 27.81], [-5.57, 3.97, 27.81], [-6.31, 2.93, 25.97], [-4.06, 2.93, 25.97], [-5.56, 0.81, 25.97], [-6.31, 6.11, 24.15], [-7.05, 1.87, 24.17], [-5.55, 3.98, 24.12], [-6.29, 2.87, 22.33], [-4.02, 2.88, 22.28], [-5.54, 0.76, 22.27], [-6.41, 5.96, 20.56], [-6.96, 1.76, 20.28], [-5.39, 4.15, 20.95], [-0.32, 1.87, 31.3], [-1.1, 3.93, 31.61], [-8.5, 6.14, 31.61], [-0.32, 5.04, 29.7], [-7.05, 5.03, 29.64], [-8.53, 2.94, 29.64], [-0.32, 1.87, 27.79], [-1.06, 4.0, 27.81], [-8.56, 6.08, 27.81], [-0.33, 5.04, 25.97], [-7.05, 5.04, 25.97], [-8.55, 2.93, 25.97], [-0.32, 1.86, 24.15], [-1.08, 3.99, 24.12], [-8.54, 6.1, 24.17], [-0.35, 5.1, 22.33], [-7.12, 4.97, 22.38], [-8.48, 3.0, 22.38], [-0.23, 1.99, 20.57], [-1.24, 3.81, 20.96], [-8.67, 6.19, 20.29]], "largest_force_eV_per_A": 0.05}, "run_times": ["structure search with the learned potential PET-MAD and D3 (111 atoms): 151 s on 16 vCPUs (AMD EPYC).", "r²SCAN+rVV10 relaxation of a slab in our DFT code, 3 runs (48 to 111 atoms): 34 to 210 s each on 16 vCPUs (AMD EPYC, Intel Xeon).", "r²SCAN+rVV10 single point of a slab in our DFT code, 3 runs (48 to 111 atoms): 66 to 232 s each on 16 vCPUs (Intel Xeon)."]}